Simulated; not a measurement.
{"fragment": "Ru(C6H6)", "formula": "RuC6H6", "abbreviations": {"C6H6": "benzene, C6H6"}, "face": "Ru(10-11)", "about": "Part of a network of reactions for the thermal atomic layer deposition of Ru on itself. The slab was cut from the crystal at rev-vdW-DF2's lattice (a = 2.711, c = 4.276 Å), and is 6.5 Å thick, with its lowest 50% of atoms held. In rev-vdW-DF2 its surface energy is 10% above that of the lowest face that was tried, (0001). In rev-vdW-DF2's tests of this slab with Cl, CO and an adatom, a finer k-mesh than the energies' moved an energy of adsorption by up to 0.02 eV (1.0%), a wider cell (where the site was the same) by 0.008 eV (0.4%), and more held layers by 0.09 eV (4.8%), where the percentages are of those energies' mean size.", "method": "Plane-wave PAW DFT. rev-vdW-DF2 made the structures and vibrations, from starts that learned potentials proposed, and r²SCAN+rVV10, optB88-vdW and RPBE are single points on those structures. optB88-vdW is close kin to rev-vdW-DF2, so their agreement shows little, and RPBE has no dispersion, so it binds large fragments too weakly. A star marks what is adsorbed. Each fragment is alone in its cell on a clean face, where a film that grows is crowded and rough. Energies are electronic, with no zero-point energy unless they say so. The slab is Ru56, with its lowest 28 atoms held, in a cell of 0.93 nm² by 25 Å, with a dipole correction. Its k-mesh is 2×2 shifted for structures and 3×3 for energies, which are extrapolated from a Gaussian smearing of 0.2 eV. Each energy had a search for lower electronic states. rev-vdW-DF2's also tested for a magnet, and the other methods have spin only where it found one. Free molecules and solids were relaxed in rev-vdW-DF2 too, in cells and meshes of their own, and each method has one cutoff for them and the slab. Atoms count as bonded within 1.22 times the sum of their covalent radii plus 0.1 Å, and hollows of different stacking aren't told apart. Wavenumbers are with the slab held still, so by the reduced mass the stretch of a bond to one of its atoms is too low, by up to about half where that atom is much the lighter.", "search": "The learned potential PET-MAD relaxed 112 starts, which were made by docking it at random sites. It then tried 96 changes to the lowest. Another learned potential relaxed 144 more starts. DFT relaxed 5 of the proposed structures.", "known_errors": ["Against 9 binding energies of H, O and small molecules on Ru, Rh and Ir, derived from measurements, the mean absolute error was 0.33 eV (29% of the mean size) in rev-vdW-DF2, 0.49 (43%) in r²SCAN+rVV10, 0.33 (29%) in optB88-vdW and 0.29 (25%) in RPBE. In rev-vdW-DF2, all of them were too strong. RPBE's error is mostly that of NH₃ and two alkanes, which it binds too weakly or not at all. In rev-vdW-DF2, 7 differences between them of over 0.2 eV (0.61 on average) were 25% off, and 100% had the right sign. So rev-vdW-DF2 missed our pass mark (0.2 eV and 25%, with differences under 50% off and 85% right in sign). Trends between faces are barely tested. No measured case had a halogen, a precursor or a large ligand, or was on Mo or a compound.", "In all 26 whole reactions that were checked against tabulated enthalpies (of metal halides, carbonyls and RuO₄), all four methods put the way from the gaseous precursor to the film too far uphill, by a mean 1.6 to 1.9 eV a molecule (47% to 57% of the mean size). Their spread doesn't show this error, and how it's shared among the steps is unknown.", "A random 75 early fragments were searched again, about three times as hard and from another seed. In rev-vdW-DF2 that found a state over 0.1 eV lower (3% of a mean formation energy) in 6 of them, by at most 0.8 eV. The larger ones among them had had about 50 to 65 starts on PET-MAD, where later ones have 112."], "first_starts_that_became_something_else_on_PET-MAD": {"Ru(cyclo[CCHCHCHCHCH])* + H*": 1, "Ru(CHCHCHCCHCH)* + H*": 1, "Ru(cyclo[C(CHCH)CHCHCH])* + H*": 1}, "formation_energy_eV": {"reaction": "Ru(solid) + 6 CH4(g) → Ru(C6H6)* + 9 H2(g)", "rev-vdW-DF2": 4.91, "r²SCAN+rVV10": 5.46, "optB88-vdW": 5.03, "RPBE": 7.31, "range": "2.40 eV, 42% of their mean size (0.55 eV without RPBE)", "signs": "agree"}, "in_rev-vdW-DF2": {"bonded": "Ru to 4 Ru; C to 1 Ru (×5)", "bonds_to_the_slab_Å": {"Ru1–Ru(s)": [2.4, 2.4, 2.69, 2.69], "C2–Ru(s)": [2.18], "C4–Ru(s)": [2.45], "C6–Ru(s)": [2.12], "C8–Ru(s)": [2.46], "C10–Ru(s)": [2.19]}, "own_bonds_Å": {"C2–C4": 1.45, "C4–C6": 1.44, "C6–C8": 1.44, "C8–C10": 1.45, "Ru1–C12": 2.1, "C2–C12": 1.47, "C10–C12": 1.47}, "bader_charge_e": -0.44, "bader_charges_e": {"Ru1": 0.08, "C2": -0.11, "C4": -0.13, "C6": -0.13, "C8": -0.13, "C10": -0.11, "C12": -0.14}, "work_function_eV": {"clean": 5.2, "with_it": 4.11}, "d_band_centre_of_the_bonded_atoms_when_clean_eV": -1.38, "largest_move_of_a_slab_atom_Å": 0.2, "wavenumbers_cm-1": "88 100 131 166 176 203 259 271 362 428 461 537 558 561 742 753 774 827 834 840 841 892 921 979 1026 1082 1083 1241 1288 1309 1338 1366 1376 2753 2829 2900 2900 3035 3037", "poses_and_their_eV_above_it_on_the_structures_mesh": [["Ru to 4 Ru; C to 1 Ru (×5)", 0.0], ["Ru to 4 Ru", 0.1], ["Ru to 4 Ru; C to 1 Ru (×4)", 0.21], ["Ru to 4 Ru; C to 1 Ru (×2); C to 2 Ru", 0.43], ["Ru to 4 Ru; C to 2 Ru; C to 1 Ru (×2)", 0.6]], "structure_Å": "Ru1 0.00 0.00 1.49; C2 -2.51 -1.26 2.21; H3 -2.16 -2.17 2.72; C4 -3.92 -1.24 1.86; H5 -4.50 -2.17 2.01; C6 -4.66 0.00 1.83; H7 -5.74 0.00 2.10; C8 -3.92 1.24 1.86; H9 -4.50 2.16 2.02; C10 -2.52 1.26 2.22; H11 -2.17 2.16 2.73; C12 -1.82 0.00 2.54; H13 -1.21 0.00 3.48; Ru(s) 0.71 1.45 -0.28; Ru(s) 0.71 -1.45 -0.28; Ru(s) -1.83 1.45 0.15; Ru(s) -1.83 -1.44 0.15; Ru(s) -4.19 0.00 -0.24"}, "notes_on_the_results": {"doubts": ["It has a ring that lies on the slab, and holds its Ru by only one carbon, so it's well on the way to splitting."]}, "run_times": ["a search for a fragment's poses with the learned potential PET-MAD (69 atoms): 784 s on 16 vCPUs (Intel Xeon).", "relaxations with a learned potential, and not DFT (69 atoms): 10 s on one shared H100.", "rev-vdW-DF2 relaxation of a slab, 6 runs (56 to 69 atoms): 27 to 645 s each on 16 vCPUs (AMD EPYC, Intel Xeon).", "rev-vdW-DF2 single point on a slab, with a search for lower electronic states, 3 runs (56 to 69 atoms): 19 to 386 s each on 16 vCPUs (AMD EPYC).", "r²SCAN+rVV10 single point on a slab, with a search for lower electronic states, 2 runs (56 to 69 atoms): 107 to 217 s each on 16 vCPUs (AMD EPYC, Intel Xeon).", "optB88-vdW single point on a slab, with a search for lower electronic states, 2 runs (56 to 69 atoms): 67 to 68 s each on 16 vCPUs (Intel Xeon).", "RPBE single point on a slab, with a search for lower electronic states, 2 runs (56 to 69 atoms): 29 to 35 s each on 16 vCPUs (AMD EPYC).", "rev-vdW-DF2 force constants of an adsorbate by finite differences in the DFT code, 3 runs (69 atoms): 308 to 793 s each on 16 vCPUs (AMD EPYC, Intel Xeon)."]}